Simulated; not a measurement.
{"formula": "Rb3AlO3", "space_group": "C2/m", "property": "Seebeck coefficient against doping and temperature", "of": {"carriers": "holes"}, "method": {"name": "Boltzmann equation at a constant relaxation time, on r²SCAN's bands with spin–orbit coupling", "program": "The DFT code and BoltzTraP2 26.3.1", "known_error": "In our only tests with gaps over 1 eV in r²SCAN, on three oxides and TiCoSb, whose gaps reach 2.2 eV, it fell short of all 14 measured coefficients, typically by a third."}, "notes": ["BoltzTraP2 interpolated the bands from 128 k-points that symmetry leaves distinct, and misses further points near the edges by about 1 meV.", "Each mass is that of one parabolic band with as many holes and the same conductivity or Seebeck coefficient.", "The values without an axis are for grains of all orientations side by side. In so low a symmetry the axes are the conductivity's principal ones, which are found anew at each doping and temperature.", "While one sign of carrier conducts, the coefficient depends on how the relaxation time changes with energy, and not on its length. The second set of values has scattering in proportion to the density of states, which in doped crystals missed measurements by more, nearly always falling short, and sometimes had the wrong sign.", "Doping only moves the Fermi level in the static crystal's bands, which is crude at 10²¹ per cm³. Phonon drag and polarons are left out, and whether the crystal can be so doped or so heated isn't calculated.", "The remaining notes are on the crystal's structure and ground state.", "The gap in r²SCAN is typically 20 to 30% too narrow, by our tests."], "caution": "Some of these results are doubtful; see the notes after them.", "structure": {"cell": {"a": 7.27, "b": 11.414, "c": 6.773, "beta": 104.38}, "sites": [["Rb", "4g", 0, 0.1974, 0], ["Rb", "4h", 0, 0.268, 0.5], ["Rb", "4i", 0.3701, 0, 0.1528], ["Al", "4i", 0.1566, 0, 0.6457], ["O", "4i", 0.0979, 0, 0.3662], ["O", "8j", 0.226, 0.3735, 0.2387]], "relaxed_in": "r²SCAN", "starting_structure": "a calculated one from the Materials Project"}, "values": {"net_doping_per_cm3": [1e+18, 1e+19, 1e+20, 1e+21], "seebeck_coefficient_microvolt_per_K": {"300 K": [763, 564, 368, 185], "600 K": [841, 643, 445, 248], "900 K": [872, 673, 475, 276]}, "seebeck_coefficient_with_scattering_by_density_of_states_microvolt_per_K": {"300 K": [655, 457, 262, 92], "600 K": [800, 602, 405, 219], "900 K": [863, 665, 467, 274]}, "seebeck_coefficient_by_axis_microvolt_per_K": {"best conducting": {"300 K": [765, 566, 370, 188], "600 K": [848, 650, 451, 255], "900 K": [883, 685, 487, 289]}, "second": {"300 K": [769, 571, 376, 196], "600 K": [852, 654, 456, 259], "900 K": [875, 677, 478, 279]}, "third": {"300 K": [749, 551, 354, 161], "600 K": [804, 605, 407, 206], "900 K": [827, 629, 430, 230]}}, "conductivity_over_relaxation_time_1e18_per_ohm_m_s": {"300 K": [0.0026, 0.026, 0.25, 2.1], "600 K": [0.0013, 0.013, 0.13, 1.2], "900 K": [0.00096, 0.0096, 0.096, 0.92]}, "conductivity_over_relaxation_time_by_axis_1e18_per_ohm_m_s": {"best conducting": {"300 K": [0.0033, 0.033, 0.32, 2.7], "600 K": [0.0017, 0.017, 0.17, 1.6], "900 K": [0.0013, 0.013, 0.13, 1.3]}, "second": {"300 K": [0.0026, 0.026, 0.26, 2.2], "600 K": [0.0015, 0.015, 0.15, 1.4], "900 K": [0.0011, 0.011, 0.11, 1.1]}, "third": {"300 K": [0.0018, 0.018, 0.17, 1.4], "600 K": [0.00073, 0.0073, 0.072, 0.65], "900 K": [0.00044, 0.0044, 0.044, 0.4]}}, "fermi_level_below_the_valence_band_top_eV": {"300 K": [-0.17, -0.11, -0.05, 0.02], "600 K": [-0.41, -0.29, -0.17, -0.05], "900 K": [-0.66, -0.48, -0.3, -0.12]}, "conductivity_mass_in_electron_masses": {"300 K": [11, 11, 11, 13], "600 K": [21, 21, 22, 23], "900 K": [29, 29, 29, 31]}, "seebeck_mass_in_electron_masses": {"300 K": [8.0, 8.1, 8.1, 8.4], "600 K": [7.4, 7.4, 7.4, 7.2], "900 K": [6.2, 6.2, 6.2, 6.0]}, "highest_power_factor_over_relaxation_time_1e10_W_per_m_K2_s": {"300 K": 7.2, "600 K": 7.5, "900 K": 7.0}, "doping_at_that_power_factor_per_cm3": {"300 K": 1e+21, "600 K": 1e+21, "900 K": 1e+21}, "seebeck_coefficient_at_that_power_factor_microvolt_per_K": {"300 K": 185, "600 K": 248, "900 K": 276}, "gap_of_these_bands_eV": 3.42}, "ground_state": {"method": "r²SCAN", "program": "dft", "energy_above_hull_meV_per_atom": 0, "magnetic_order": "none"}, "notes_on_the_results": {"notes": ["The holes are so heavy that they may hop rather than move in bands, which the calculation assumes.", "The bands have a gap of 3.42 eV, against a gap of 3.42 eV without spin–orbit coupling.", "Within 0.3 eV of their top, the valence bands have maxima at Γ (one valley), at the zone-boundary point k = (0, 1, 0.5) (one valley, 0.04 eV lower), at Γ (one valley, 0.04 eV lower) and at the zone-boundary point k = (0, 1, 0) (one valley, 0.11 eV lower). Here k is in the reciprocal axes of the conventional cell. Valleys with a barrier of under 15 meV between them count as one.", "The highest power factor is sought among the dopings of 10¹⁷ to 10²¹ per cm³ that give the coefficient the carriers' own sign, and leave the Fermi level within 0.5 eV of the gap. At 300, 600 and 900 K it is still rising at one of those limits.", "The remaining notes are on the crystal's structure and ground state.", "Learned potentials relaxed some other structures of this formula and put them higher, and DFT didn't calculate them, so one may still be lower."]}, "run_times": {"this_property": ["r²SCAN+SOC single point with band energies, 3 runs (14 atoms, 32 k-points): from 15 s (bands at 40 k-points) to 19 s (bands at 60 k-points) on 16 vCPUs (AMD EPYC), summing to 51 s.", "BoltzTraP2, band interpolation and Boltzmann transport (14 atoms, 11 bands, 128 irreducible k-points): 8 s on 4 vCPUs (AMD EPYC).", "BoltzTraP2, band interpolation and search for valleys (14 atoms, 11 bands, 128 irreducible k-points): 4 s on 4 vCPUs (AMD EPYC).", "Together these used 14 vCPU-minutes."]}}